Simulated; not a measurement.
{"step": "O3* → O2* + O*", "face": "Cu(111)", "about": "Part of a network of reactions for the thermal atomic layer deposition of Cu on itself. The slab was cut from the crystal at rev-vdW-DF2's lattice (a = 3.608 Å), and is 6.2 Å thick, with its lowest 50% of atoms held. In rev-vdW-DF2's tests of this slab with Cl, CO and an adatom, a finer k-mesh than the energies' moved an energy of adsorption by up to 0.02 eV (1.4%), a wider cell (where the site was the same) by 0.03 eV (2.2%), and more held layers by 0.04 eV (3.0%), where the percentages are of those energies' mean size.", "method": "Plane-wave PAW DFT in our DFT code. rev-vdW-DF2 made the structures and vibrations, from starts that learned potentials proposed, and r²SCAN+rVV10, optB88-vdW and RPBE are single points on those structures. optB88-vdW is close kin to rev-vdW-DF2, so their agreement shows little, and RPBE has no dispersion, so it binds large fragments too weakly. A star marks what is adsorbed. Each fragment is alone in its cell on a clean face, where a film that grows is crowded and rough. Energies are electronic, with no zero-point energy unless they say so. The slab is Cu64, with its lowest 32 atoms held, in a cell of 0.90 nm² by 22.5 Å, with a dipole correction. Its k-mesh is 2×2 shifted for structures and 4×4 shifted for energies, which are extrapolated from a Gaussian smearing of 0.2 eV. Each energy had a search for lower electronic states. rev-vdW-DF2's also tested for a magnet, and the other methods have spin only where it found one. Wavenumbers are with the slab held still, so by the reduced mass the stretch of a bond to one of its atoms is too low, by up to about half where that atom is much the lighter. Reactants and products are each at their lowest found, and apart, from runs that aren't among those timed here. For a metal complex that any cycle doses, a whole silane, H2, O2, O3 and N2O, that is only among the forms in which it lands from the gas. Free molecules and solids were relaxed in rev-vdW-DF2 too, in cells and meshes of their own, and each method has one cutoff for them and the slab. Atoms count as bonded within 1.22 times the sum of their covalent radii plus 0.1 Å, and hollows of different stacking aren't told apart.", "search": "The learned potential PET-MAD began 18 scans and 40 guesses with the bonds half made, and refined the lowest, which it also tried at 24 other places. Another learned potential climbed from 32 copies of the lowest tops. DFT tried 2 of the lowest paths, and a lower one may exist. Moves between sites and conformers are taken to be faster than the step. One calculator jumped between all these structures, which is the likely cause of any warning on its trajectory's energy.", "known_errors": ["Against 15 barriers of small molecules on Ru, Rh, Ir and NiAl, derived from measurements (three are those of functionals that match molecular beams, one of them RPBE), the mean absolute error was 0.41 eV (46% of the mean size) in rev-vdW-DF2, 0.50 (55%) in r²SCAN+rVV10, 0.35 (39%) in optB88-vdW and 0.16 (18%) in RPBE. On average rev-vdW-DF2 put the 7 from the gas 0.56 eV (77%) too low, the 5 splittings on the surface 0.29 eV (31%) too low and the 3 recombinations 0.28 eV (22%) too high. In rev-vdW-DF2, 29 differences between them of over 0.2 eV (0.87 on average) were 58% off, and 86% had the right sign. So rev-vdW-DF2 missed our pass mark (0.2 eV and 25%, with differences under 50% off and 85% right in sign). RPBE met it. Trends between faces are barely tested. No measured case had a halogen, a precursor or a large ligand, or was on Mo or a silicide.", "A random 162 steps were searched again on PET-MAD alone, about three times as hard and from another seed. In rev-vdW-DF2 its top was over 0.1 eV lower (about 14% of a typical barrier) in 24, and that much higher in 11. Only 10 of the lower ones were converged saddles that lead to the products, and those were at most 0.5 eV lower.", "As a test of the program alone, VASP made r²SCAN+rVV10 single points on the same structures for 1099 steps of smaller fragments without spin. Its barriers differed from our DFT code's by a mean 0.004 eV (0.6% of their mean size), and by at most 0.03."], "outcome": "The top is a saddle that was converged on DFT's forces, with a negative curvature along its mode. DFT relaxations from its two sides gave the structures before and after it. Those could stop at 0.05 eV/Å, so either may be a shelf and no true minimum.", "top_above_the_reactants_eV": {"rev-vdW-DF2": 0.03, "r²SCAN+rVV10": 0.07, "optB88-vdW": 0.03, "RPBE": 0.04, "range": "0.04 eV, of values near zero (0.04 eV without RPBE)"}, "top_above_the_free_molecule_eV": {"rev-vdW-DF2": -2.4, "r²SCAN+rVV10": -2.93, "optB88-vdW": -2.52, "RPBE": -1.47, "range": "1.46 eV, 63% of their mean size (0.53 eV without RPBE)", "signs": "agree"}, "reaction_energy_eV": {"rev-vdW-DF2": -1.63, "r²SCAN+rVV10": -1.96, "optB88-vdW": -1.66, "RPBE": -1.41, "range": "0.55 eV, 33% of their mean size (0.33 eV without RPBE)", "signs": "agree"}, "rates": {"about": "By transition-state theory, at kT/h over the highest in free energy of the top and the two sides, with no tunnelling, diffusion or count of equivalent paths. Where two fragments meet, a constant is per site, and is to be multiplied by both coverages. The adsorbate's atoms vibrate harmonically on a rigid slab, with imaginary modes and those under 50 cm⁻¹ raised to that, which understates the entropy of what is loosely bound.", "°C": [200, 300, 400], "forward": {"rev-vdW-DF2_zero_point_change_to_the_top_eV": -0.02, "rev-vdW-DF2_prefactor_over_the_top_at_300_°C_per_s": "8.0e+12", "log10_rate_constant_per_s": {"rev-vdW-DF2": [12.7, 12.8, 12.8], "r²SCAN+rVV10": [12.4, 12.5, 12.6], "optB88-vdW": [12.8, 12.8, 12.9], "RPBE": [12.6, 12.7, 12.7], "range": [0.4, 0.3, 0.3], "range_without_RPBE": [0.4, 0.3, 0.3]}}, "backward": {"rev-vdW-DF2_zero_point_change_to_the_top_eV": -0.02, "rev-vdW-DF2_prefactor_over_the_top_at_300_°C_per_s": "1.9e+13", "log10_rate_constant_per_s": {"rev-vdW-DF2": [-4.2, -1.1, 1.1], "r²SCAN+rVV10": [-8.0, -4.3, -1.6], "optB88-vdW": [-4.5, -1.4, 0.9], "RPBE": [-2.0, 0.7, 2.6], "range": [6.0, 5.0, 4.2], "range_without_RPBE": [3.8, 3.2, 2.7]}}, "from_the_gas": {"about": "Of an ideal gas that is trapped at every collision, and then either leaves or takes this step, on 15 sites a nm².", "collisions_per_site_and_s_at_10_Pa": [12000.0, 11000.0, 9800.0], "log10_chance_per_collision": {"rev-vdW-DF2": [0.0, 0.0, 0.0], "r²SCAN+rVV10": [0.0, 0.0, 0.0], "optB88-vdW": [0.0, 0.0, 0.0], "RPBE": [0.0, 0.0, 0.0], "range": [0.0, 0.0, 0.0], "range_without_RPBE": [0.0, 0.0, 0.0]}}}, "in_rev-vdW-DF2": {"apart": {"O3*": "O to 2 Cu (×2)", "O*": "O to 3 Cu", "O2*": "O to 2 Cu (×2)"}, "along_the_path": {"before": {"eV_against_the_top_on_the_structures_mesh": -0.04, "parting_O2–O3_Å": 1.45, "bonded": "O to 2 Cu (×2)"}, "top": {"eV_against_the_top_on_the_structures_mesh": 0.0, "parting_O2–O3_Å": 1.64, "bonded": "O to 2 Cu (×2)"}, "after": {"eV_against_the_top_on_the_structures_mesh": -0.75, "parting_O2–O3_Å": 4.18, "bonded": "O to 3 Cu (×2)"}}, "at_the_top": {"bonds_to_the_slab_Å": {"O1–Cu(s)": [1.99, 2.19], "O3–Cu(s)": [1.92, 1.96]}, "own_bonds_Å": {"O1–O2": 1.35}, "bader_charge_e": -1.13, "bader_charges_e": {"O1": -0.46, "O2": -0.04, "O3": -0.64}, "work_function_eV": {"clean": 5.02, "with_it": 5.51}, "d_band_centre_of_the_bonded_atoms_when_clean_eV": -2.44, "largest_move_of_a_slab_atom_Å": 0.14, "wavenumbers_cm-1": "254i 92 119 220 292 308 371 516 864", "structure_Å": "O1 0.00 0.00 1.66; O2 0.44 -1.04 2.42; O3 0.88 -2.26 1.43; Cu(s) -1.53 0.10 0.11; Cu(s) 1.08 0.24 0.01; Cu(s) -0.34 -2.19 -0.06; Cu(s) 2.31 -2.03 0.10"}}, "doubts": ["Some of these results are doubtful; see the notes after them."], "notes_on_the_results": {"doubts": ["On PET-MAD the molecule broke as it landed in 99 of 112 tries, so it probably also has a faster way to split than this one."]}, "run_times": ["a search for a fragment's poses with the learned potential PET-MAD (67 atoms): 673 s on 16 vCPUs (AMD EPYC).", "a search for a step's saddles with the learned potential PET-MAD (67 atoms): 818 s on 16 vCPUs (AMD EPYC).", "rev-vdW-DF2 search for a saddle and its ends in our DFT code, with the learned potential PET-MAD choosing the steps, 2 runs (67 atoms): 301 to 455 s each on 16 vCPUs (AMD EPYC).", "rev-vdW-DF2 relaxation of a slab in our DFT code (64 atoms): 33 s on 16 vCPUs (AMD EPYC).", "rev-vdW-DF2 single point on a slab in our DFT code, with a search for lower electronic states, 3 runs (64 to 67 atoms): 61 to 1,351 s each on 16 vCPUs (AMD EPYC, Intel Xeon).", "r²SCAN+rVV10 single point on a slab in our DFT code, with a search for lower electronic states, 2 runs (64 to 67 atoms): 156 to 263 s each on 16 vCPUs (AMD EPYC, Intel Xeon).", "optB88-vdW single point on a slab in our DFT code, with a search for lower electronic states, 2 runs (64 to 67 atoms): 51 to 285 s each on 16 vCPUs (AMD EPYC, Intel Xeon).", "RPBE single point on a slab in our DFT code, with a search for lower electronic states, 2 runs (64 to 67 atoms): 42 to 122 s each on 16 vCPUs (AMD EPYC, Intel Xeon).", "searches for saddles and their ends with a learned potential, and not DFT (67 atoms): 15 s on one shared H100.", "rev-vdW-DF2 force constants of an adsorbate by finite differences in our DFT code (67 atoms): 194 s on 16 vCPUs (AMD EPYC)."]}